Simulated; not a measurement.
{"formula": "Rb2CaBe2Se4", "space_group": "C2/m", "property": "effective masses", "method": {"name": "r²SCAN+rVV10 without spin–orbit coupling or phonons, as the bare bands' conductivity masses, averaged over each edge's carriers at 300 K", "program": "The DFT code and BoltzTraP2 26.3.1", "known_error": "In our tests against HSE06 with spin–orbit coupling, r²SCAN's mean masses were 8% off for the electrons of 12 semiconductors and 13% off for the holes of nine, which were mostly too light."}, "notes": ["A carrier's mass is the harmonic mean over directions.", "The distance to the next band is the least at one k-point, among the states within 0.1 eV of the edge.", "Coordinates of k are in the reciprocal axes of the conventional cell.", "The remaining notes are on the crystal's structure and ground state.", "The gap in r²SCAN+rVV10 is typically 20 to 30% too narrow, by our tests."], "caution": "Some of these results are doubtful; see the notes after them.", "structure": {"cell": {"a": 15.325, "b": 3.958, "c": 8.004, "beta": 110.07}, "sites": [["Rb", "4i", 0.1291, 0, 0.5362], ["Ca", "2a", 0, 0, 0], ["Be", "4i", 0.3256, 0, 0.0322], ["Se", "4i", 0.2076, 0, 0.1472], ["Se", "4i", 0.4655, 0, 0.2285]], "relaxed_in": "r²SCAN+rVV10", "starting_structure": "a calculated one from the Alexandria database"}, "values": {"electron_mass_mₑ": 0.46, "electron_masses_by_direction_mₑ": {"along b": 0.25, "along c": 0.61, "normal to the bc plane": 1.1}, "electron_density_of_states_mass_mₑ": 0.63, "effective_density_of_conduction_states_at_300_K_per_cm3": 1.2e+19, "conduction_bottom_at": "Γ", "distance_to_the_next_conduction_band_eV": 0.18, "hole_mass_mₑ": 0.86, "hole_masses_by_direction_mₑ": {"along b": 0.31, "at 14° from the normal to the bc plane": 6.9, "at 14° from c": 15}, "hole_density_of_states_mass_mₑ": 2.2, "effective_density_of_valence_states_at_300_K_per_cm3": 8.3e+19, "valence_top_at": "zone-boundary point k = (1, 0, −0.5)", "distance_to_the_next_valence_band_eV": 0.29}, "ground_state": {"method": "r²SCAN+rVV10", "program": "dft", "energy_above_hull_meV_per_atom": 35, "magnetic_order": "none"}, "notes_on_the_results": {"notes": ["With spin–orbit coupling the conduction bottom is at the zone-boundary point k = (1, 0, 0), so the electrons' masses may differ from these."]}, "run_times": {"this_property": ["r²SCAN+rVV10 single point with band energies, 6 runs (9 atoms, 48 k-points): from 7 s (bands at 64 k-points) to 22 s (bands at 127 k-points) on 16 vCPUs (Intel Xeon), summing to 81 s.", "BoltzTraP2, band interpolation and Boltzmann transport (9 atoms, 4 bands, 608 irreducible k-points): 24 s on 4 vCPUs (AMD EPYC).", "Together these used 23 vCPU-minutes."]}}